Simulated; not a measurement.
{"title": "Further dissociation, on bare Pt(111): first WF₆ dissociates at its bond to F; and in this step the fragment gives F to the face", "sort": "further dissociation", "process": "Steps of this sort occur in chemical vapour and atomic layer deposition. These molecules and this surface are one of many combinations that were calculated for comparison, and need not be a working process.", "equation": "WF₅* → WF₄* + F*", "notation": "A star marks what is bound to the surface.", "surface": "bare Pt(111), carrying the product of WF₆ → WF₅* + F*. Its W atom is bonded to one Pt of the face's own", "molecules": ["WF₆, tungsten hexafluoride"], "series": [{"series": "on several surfaces: first WF₆ dissociates at its bond to F; and in this step the fragment gives F to the face", "what_changes": "the surface", "here": "bare Pt(111)"}, {"series": "on bare Pt(111): first WL₆ dissociates at its bond to L; and in this step the fragment gives L to the face", "what_changes": "the ligand L", "here": "F"}, {"series": "on bare Pt(111): WF₆ loses one F after another, the first as it arrives from the gas", "what_changes": "the number of ligands already lost", "here": 1}], "method": {"slab": "The slab was cut from the bulk crystal, with 4 atomic layers. The lowest 2 are held at the bulk's places. The cell has r²SCAN+rVV10's own lattice constants. For this record DFT relaxed all but the 32 held atoms of the slab's 71 (Pt₆₄WF₆), in a periodic cell of 11.10 by 11.10 Å at 120° (1.07 nm²) that is 25 Å high.", "dft": "Plane-wave PAW DFT in our DFT code, with a cutoff of 570 eV (around which the plane waves fade out), a 3×3 mesh of k-points centred on Γ, Gaussian smearing of 0.2 eV and a dipole correction. Structures were converged on r²SCAN+rVV10's own forces, to 0.03 eV/Å unless a doubt says otherwise, by our optimiser, in which a learned potential only chooses the next point. Each energy is then a single point with a search for lower electronic states, magnetic ones included. The values in rev-vdW-DF2 and RPBE are such single points on r²SCAN+rVV10's structures, and not those methods' own minima or saddles. RPBE has no dispersion term, so can put a state that dispersion binds, as it does a large adsorbed molecule, far too high.", "search": "Paths were searched with the potential PET-MAD (PET-MAD-S 1.6, learned from r²SCAN without spin), with D3(BJ) added. From 10 choices of reacting atoms it relaxed 224 poses with the bonds half made, tried to climb from 32 of them to saddles, and drove the bonds from 20 other starts, and found 44 paths, repeats included. The choices were of these sorts: towards a Pt atom bonded to nine Pt and one W; towards a Pt atom bonded to nine Pt. A second learned potential made 158 further searches for saddles. 7 of the lowest paths were then tried in DFT. The record gives one that runs downhill from the gas if there is one, and otherwise the lowest, preferring those without side reactions. Each saddle has a negative curvature in DFT, and was followed down on both sides. A lower path, or another reaction altogether, may exist.", "zero_point_terms": "They are harmonic, from the vibrations of 7 atoms at and around the reacting bonds, with all the others held. Each is for r²SCAN+rVV10's own states, and needn't suit a method whose value is between others.", "warnings": "The optimiser's points go through the program's interface for dynamics, which can warn of a trajectory's energy whenever the search jumps to an unrelated structure. A real change of electronic state at a given structure shows against its single point, and is then listed as a doubt."}, "known_errors": ["This sort of step hasn't been checked against measurements. Where 17 of our saddles' energies from the gas were set against experiments, mostly for small molecules on silicon and metals, r²SCAN+rVV10 was off by 0.38 eV on average (70% of their mean size), and too low in 16. On the same structures the error was 0.30 eV (55%) in rev-vdW-DF2, 0.28 eV (51%) in RPBE.", "In 97 random steps of this kind, searched with one potential, a second search with twice the tries found a path more than 0.1 eV lower, or one with no barrier, in 16, where barriers averaged 0.9 eV. Three slower ones hadn't ended, and neither search can find a mechanism that wasn't among its routes.", "On our structures, mostly of non-metals, VASP's single points repeated 133 of r²SCAN+rVV10's barriers to 0.008 eV on average (1% of their mean size), and 159 reaction energies to 0.012 eV (1%). A finer k-mesh moved such values by under 0.01 eV on average (under 1%), and by 0.17 eV at most.", "Energies are electronic ones, extrapolated to no smearing, with no zero-point, thermal or entropy terms and no spin–orbit coupling. They hold for this slab and coverage, and the slab's size wasn't varied for this case."], "doubts": ["Some of these results are doubtful; see the notes after them."], "reacting_bonds": {"site_and_mechanism": "towards a Pt atom bonded to nine Pt and one W", "bonds_to_break": ["W65–F67"], "pairs_that_the_search_drew_together": ["F67–Pt56"]}, "outcome": "One saddle was found on the path.", "values": [{"quantity": "barrier", "definition": "The energy of the saddle less that of the surface before the step. The path itself starts 0.22 eV above the latter, and no barrier between those two was calculated.", "eV": {"r²SCAN+rVV10": 0.81, "rev-vdW-DF2": 0.9, "RPBE": 1.13}, "agreement": "The slab's 2 methods with dispersion span 0.09 eV, or 11% of r²SCAN+rVV10's value.", "zero_point_term_to_add_eV": {"r²SCAN+rVV10": 0.0}}, {"quantity": "reverse barrier", "definition": "The energy of the saddle less that of the path's end.", "eV": {"r²SCAN+rVV10": 0.08, "rev-vdW-DF2": 0.09, "RPBE": 0.13}, "agreement": "The slab's 2 methods with dispersion span 0.01 eV.", "zero_point_term_to_add_eV": {"r²SCAN+rVV10": 0.0}}, {"quantity": "reaction energy", "definition": "The energy of the path's end less that of the surface before the step. It's negative where the step releases energy. The product is the minimum in which this path ends, and may not be the lowest.", "eV": {"r²SCAN+rVV10": 0.73, "rev-vdW-DF2": 0.81, "RPBE": 0.99}, "agreement": "The slab's 2 methods with dispersion agree on the sign, and span 0.08 eV, or 11% of r²SCAN+rVV10's value. RPBE, without dispersion, has the same sign as r²SCAN+rVV10.", "zero_point_term_to_add_eV": {"r²SCAN+rVV10": 0.0}}], "rate_constants": {"about": "log₁₀ of rates in s⁻¹ over one saddle at one site, by harmonic transition-state theory. Each takes its method's energies, and r²SCAN+rVV10's quantum vibrations of the atoms that the zero-point terms cover, with those under 50 cm⁻¹ raised to that. The spread is that of the methods with dispersion. It isn't the whole error, since tunnelling, other paths, anharmonic motion and the other atoms' entropy are left out. None is given where a barrier is too low for the theory, or from a molecule that the method binds by under 3kT. They haven't been checked against measurements, and aren't rates of growth or etching.", "tables": [{"of": "From the surface before the step over the saddle.", "rates": [{"celsius": 100, "log10_per_second": {"r²SCAN+rVV10": 1.1, "rev-vdW-DF2": -0.1, "RPBE": -3.2}, "spread_in_decades": 1.2}, {"celsius": 200, "log10_per_second": {"r²SCAN+rVV10": 3.4, "rev-vdW-DF2": 2.5, "RPBE": 0.1}, "spread_in_decades": 0.9}, {"celsius": 300, "log10_per_second": {"r²SCAN+rVV10": 4.9, "rev-vdW-DF2": 4.1, "RPBE": 2.1}, "spread_in_decades": 0.8}, {"celsius": 400, "log10_per_second": {"r²SCAN+rVV10": 6.0, "rev-vdW-DF2": 5.3, "RPBE": 3.6}, "spread_in_decades": 0.7}]}, {"of": "Backwards from the path's end over the saddle.", "rates": [{"celsius": 100, "log10_per_second": {"r²SCAN+rVV10": 11.0, "rev-vdW-DF2": 10.9, "RPBE": 10.3}, "spread_in_decades": 0.1}, {"celsius": 200, "log10_per_second": {"r²SCAN+rVV10": 11.2, "rev-vdW-DF2": 11.1, "RPBE": 10.7}, "spread_in_decades": 0.1}, {"celsius": 300, "log10_per_second": {"r²SCAN+rVV10": 11.4, "rev-vdW-DF2": 11.3, "RPBE": 10.9}, "spread_in_decades": 0.1}, {"celsius": 400, "log10_per_second": {"r²SCAN+rVV10": 11.5, "rev-vdW-DF2": 11.4, "RPBE": 11.1}, "spread_in_decades": 0.1}]}]}, "notes": ["A separate search over sites and conformers found no product of this equation alone that lies more than 0.05 eV below this path's."], "states": {"about": "All of these are r²SCAN+rVV10's, unless a key names another method. An atom's number is its place in the cell, and a bonded neighbour is any atom within about 1.3 times the sum of the covalent radii, which at a saddle can be a mere contact. Energies count from the surface before the step, with any arriving gas far away. An imaginary wavenumber is from DFT's curvature along a direction that the optimiser's model gave, so its size is a lower limit. A d band's centre is taken from 10 eV below the Fermi level to 5 eV above. The dipole is the whole cell's, and is positive where its positive end is on top.", "in_order": [{"state": "the surface before the step", "is": "a minimum", "energy_eV": 0.0, "lengths_Å": {"W65–F67": 1.87, "F67–Pt56": 4.33}, "bonded_neighbours_Å": {"Pt56": "W65 2.46, 9 Pt at 2.79 to 2.97", "W65": "F70 1.86, F69 1.86, F68 1.86, F71 1.86, F67 1.87, Pt56 2.46", "F67": "W65 1.87"}, "bader_charges_e": {"Pt56": -0.33, "W65": 3.16, "F67": -0.57}, "work_function_eV": 6.71, "d_band_centres_from_the_fermi_level_eV": {"Pt56": -3.04, "W65": -1.81}, "dipole_e_Å": -0.53}, {"state": "the path's start", "is": "a minimum", "energy_eV": 0.22, "lengths_Å": {"W65–F67": 1.86, "F67–Pt56": 2.68}, "other_bonds_since_the_reactants": "Pt51–W65 and Pt55–W65 formed, and Pt56–W65 parted"}, {"state": "the saddle", "is": "a saddle", "energy_eV": 0.81, "lengths_Å": {"W65–F67": 2.74, "F67–Pt56": 1.97}, "imaginary_wavenumber_per_cm": 103, "bonded_neighbours_Å": {"Pt56": "F67 1.97, 9 Pt at 2.75 to 2.82", "W65": "F68 1.84, F70 1.84, F71 1.86, F69 1.87, Pt51 2.62, Pt55 2.63, Pt50 2.92", "F67": "Pt56 1.97"}, "bader_charges_e": {"Pt56": 0.3, "W65": 2.81, "F67": -0.58}, "work_function_eV": 6.69, "dipole_e_Å": -0.52, "other_bonds_since_the_reactants": "Pt50–W65, Pt51–W65 and Pt55–W65 formed, and Pt56–W65 parted"}, {"state": "the path's end", "is": "a minimum", "energy_eV": 0.73, "lengths_Å": {"W65–F67": 3.44, "F67–Pt56": 1.95}, "bonded_neighbours_Å": {"Pt56": "F67 1.95, 9 Pt at 2.77 to 2.84", "W65": "F70 1.84, F68 1.84, F71 1.85, F69 1.86, Pt51 2.64, Pt55 2.65, Pt50 2.73", "F67": "Pt56 1.95"}, "bader_charges_e": {"Pt56": 0.32, "W65": 2.77, "F67": -0.56}, "work_function_eV": 6.69, "dipole_e_Å": -0.51, "other_bonds_since_the_reactants": "Pt50–W65, Pt51–W65 and Pt55–W65 formed, and Pt56–W65 parted"}]}, "structures": {"about": "Positions in Å of the reacting groups and the atoms that hold them, with the vacuum along +z. The slab is periodic in its plane, so two bonded atoms may be printed a cell apart. The minima and saddles are r²SCAN+rVV10's.", "the path's start": "Pt50 4.18 -0.83 12.75; Pt51 2.82 1.63 12.94; Pt55 5.51 1.62 12.94; Pt56 4.16 4.07 12.77; W65 4.16 1.59 15.28; F67 4.17 3.45 15.38; F68 6.02 1.58 15.60; F69 4.16 -0.27 15.31; F70 4.16 1.55 17.14; F71 2.31 1.59 15.60", "the saddle": "Pt50 4.17 -0.74 12.82; Pt51 2.78 1.63 12.92; Pt55 5.55 1.62 12.93; Pt56 4.15 4.07 12.80; W65 4.15 1.10 15.09; F67 4.19 3.82 14.76; F68 5.42 2.03 16.04; F69 5.33 -0.29 15.47; F70 2.90 2.07 16.02; F71 2.94 -0.26 15.48", "the path's end": "Pt50 4.17 -0.77 12.86; Pt51 2.77 1.59 12.92; Pt55 5.55 1.59 12.92; Pt56 4.16 4.06 12.83; W65 4.15 0.86 15.05; F67 4.19 4.29 14.77; F68 5.40 1.97 15.82; F69 5.35 -0.46 15.58; F70 2.94 2.02 15.82; F71 2.91 -0.41 15.57"}, "notes_on_the_results": {"doubts": ["The program warned of the electronic state or energy of the surface before the step (unconfirmed nonmagnetic state).", "The program warned of the electronic state or energy of the saddle (unconfirmed nonmagnetic state).", "The program warned of the electronic state or energy of the path's end (unconfirmed nonmagnetic state)."]}, "run_times": ["search for the lowest product with the learned potential PET-MAD and D3(BJ), 2 runs (71 atoms): 270 to 406 s each on 16 vCPUs (AMD EPYC).", "first guesses at the step's saddles with the learned potential PET-MAD and D3(BJ), 2 runs (71 atoms): 207 to 445 s each on 16 vCPUs (AMD EPYC, Intel Xeon).", "relaxations with a learned potential, and not DFT, 2 runs (71 atoms): 34 to 48 s each on one shared H100.", "checks of the proposed structures with the learned potential PET-MAD and D3(BJ), 3 runs (71 atoms): 15 to 97 s each on 8 vCPUs (Intel Xeon).", "r²SCAN+rVV10 relaxation in our DFT code, with the learned potential PET-MAD choosing the steps, 10 runs (64 to 71 atoms): 84 to 796 s each on 16 vCPUs (AMD EPYC, Intel Xeon).", "r²SCAN+rVV10 single point in our DFT code, with a search for lower electronic states, 13 runs (64 to 71 atoms): 1,506 to 7,258 s each on 16 vCPUs (AMD EPYC, Intel Xeon).", "r²SCAN+rVV10 relaxation of a molecule in our DFT code, with the learned potential PET-MAD choosing the steps (7 atoms): 19 s on 8 vCPUs (AMD EPYC).", "r²SCAN+rVV10 single point of a molecule in our DFT code, with a search for lower electronic states (7 atoms): 31 s on 8 vCPUs (AMD EPYC).", "search for the step's paths with the learned potential PET-MAD and D3(BJ) (71 atoms): 1,970 s on 16 vCPUs (Intel Xeon).", "searches for saddles and their ends with a learned potential, and not DFT, 3 runs (71 atoms): 12 to 123 s each on one shared H100.", "turning groups about their bonds, with no energies: 3 s on 4 vCPUs (AMD EPYC).", "r²SCAN+rVV10 search for saddles and their ends in our DFT code, with the learned potential PET-MAD choosing the steps (71 atoms): 11,140 s on 16 vCPUs (Intel Xeon).", "rev-vdW-DF2 single point in our DFT code, with a search for lower electronic states (71 atoms): 703 s on 16 vCPUs (Intel Xeon).", "RPBE single point in our DFT code, with a search for lower electronic states (71 atoms): 782 s on 16 vCPUs (Intel Xeon).", "rev-vdW-DF2 single points on 2 structures in our DFT code, with a search for lower electronic states (71 atoms): 889 s on 16 vCPUs (AMD EPYC).", "RPBE single points on 2 structures in our DFT code, with a search for lower electronic states (71 atoms): 2,216 s on 16 vCPUs (Intel Xeon).", "r²SCAN+rVV10 force constants by finite differences in our DFT code, 3 runs (71 atoms): 2,238 to 3,376 s each on 16 vCPUs (AMD EPYC, AMD EPYC 9755, Intel Xeon)."]}